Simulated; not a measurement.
{"formula": "Ca2Ag3ZnAl4", "space_group": "P-4m2", "property": "electric field gradients and quadrupole couplings", "method": {"name": "r²SCAN", "program": "dft", "known_error": "In our tests on 74 crystals, 83 quadrupole couplings of various elements lay typically 10% from the measured ones, and within 25% four times in five, though small ones can be far off."}, "notes": ["The gradients are for atoms at rest. Vzz is the tensor's principal value of largest size. A coupling is the size of eQVzz/h, for the isotope's tabulated quadrupole moment Q (Stone, IAEA, INDC(NDS)-0833, 2021). A site's number counts its element's sites in the structure's order."], "caution": "Some of these results are doubtful; see the notes after them.", "structure": {"cell": {"a": 4.287, "c": 11.069}, "sites": [["Ca", "2g", 0, 0.5, 0.2467], ["Ag", "1a", 0, 0, 0], ["Ag", "2g", 0, 0.5, 0.6379], ["Zn", "1b", 0.5, 0.5, 0], ["Al", "1c", 0.5, 0.5, 0.5], ["Al", "1d", 0, 0, 0.5], ["Al", "2g", 0, 0.5, 0.869]], "relaxed_in": "r²SCAN", "starting_structure": "a calculated one from the Alexandria database"}, "values": {"sites": {"Ca": {"Vzz_1e21_V_per_m2": 1.15, "asymmetry": 0.13, "isotope": "43Ca", "quadrupole_coupling_size_MHz": 1.13, "highest_NQR_line_MHz": 0.242}, "Ag1": {"Vzz_1e21_V_per_m2": -0.77, "asymmetry": 0.0}, "Ag2": {"Vzz_1e21_V_per_m2": -1.33, "asymmetry": 0.15}, "Zn": {"Vzz_1e21_V_per_m2": -1.18, "asymmetry": 0.0, "isotope": "67Zn", "quadrupole_coupling_size_MHz": 3.48, "highest_NQR_line_MHz": 1.04}, "Al1": {"Vzz_1e21_V_per_m2": -0.5, "asymmetry": 0.0, "Vzz_axis": "along c", "isotope": "27Al", "quadrupole_coupling_size_MHz": 1.77, "highest_NQR_line_MHz": 0.53}, "Al2": {"Vzz_1e21_V_per_m2": -0.49, "asymmetry": 0.0, "Vzz_axis": "along c", "isotope": "27Al", "quadrupole_coupling_size_MHz": 1.72, "highest_NQR_line_MHz": 0.517}, "Al3": {"Vzz_1e21_V_per_m2": -0.15, "asymmetry": 0.15, "Vzz_axis": "along c (towards a neighbouring Ag)", "isotope": "27Al", "quadrupole_coupling_size_MHz": 0.541, "highest_NQR_line_MHz": 0.162}}}, "ground_state": {"method": "r²SCAN", "program": "dft", "energy_above_hull_meV_per_atom": 56, "magnetic_order": "none"}, "notes_on_the_results": {"notes": ["At Al1, a coarser mesh of k-points changes the gradient by 7%.", "At Al3, a coarser mesh of k-points changes the gradient by 16%.", "By Löwdin's projections, Al1's p orbital along the axis of Vzz holds 0.93 electrons, and the two across it 0.77 each on average; Al2's p orbital along the axis of Vzz holds 0.92 electrons, and the two across it 0.78 each on average; Al3's p orbital along the axis of Vzz holds 0.91 electrons, and the two across it 0.95 each on average. These counts move charge from anions to cations, so they compare only between sites with like neighbours, and to about 0.03 electron. In our tests an imbalance of under 0.2 electron followed the gradient poorly.", "At Ca, Ag1, Ag2 and Zn, a coarser mesh of k-points may change the gradient by up to a quarter, or by 0.04 × 10²¹ V/m² where it is small."]}, "run_times": {"this_property": ["r²SCAN single point with electric field gradients, 2 runs (10 atoms): 12 s (968 k-points) and 19 s (1,960 k-points) on 16 vCPUs (AMD EPYC).", "r²SCAN single point (10 atoms, 432 k-points): 31 s on 4 vCPUs (AMD EPYC).", "Together these used 10 vCPU-minutes."]}}